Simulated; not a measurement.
{"formula": "CsMgZnCl5", "space_group": "C2/c", "property": "orbital make-up of the electronic states", "method": {"name": "r²SCAN+rVV10, with Löwdin's projections of the states", "program": "our DFT code", "known_error": "In our tests on 61 crystals, our DFT code and VASP agreed within 0.05 eV on a centre and 1 point on a share nine times in ten, but another choice of orbitals often changes a share by 10 to 60% of itself, and typically moves a centre by 0.1 eV, or by 0.3 for an early metal's d and 0.7 for a metal's p."}, "notes": ["Our DFT code projects the states on free atoms' orbitals, made orthogonal by Löwdin's method, and our own script averages over energy, so counts and shares are approximate.", "A shell's centre is the mean energy of the middle 80% of its filled states, over all its element's atoms, and its marks are the means around their 10% and 90% points. Its count includes its share of the bonds, so a formally empty shell has one too.", "In our tests against measurement (in arXiv:1505.05245 and arXiv:2007.11150), r²SCAN put the d states of Zn and Cd 1.6 to 3.2 eV too high.", "Energies are from the valence-band top, and states are counted down to −17 eV. A shell may have gaps between its marks, so its centre is a mean and needn't be a level. Weight in a distant band can pull a mark far out, and the centre too.", "The shares of the highest filled and the lowest empty state are means over any states that are degenerate with them. Those within 0.3 eV can differ, since a flatter band nearby can outweigh that state.", "The empty d shell of Cs isn't projected on, so the other atoms' shares take in part of that weight.", "These states are calculated without spin–orbit coupling, which would split Cs 5p.", "The remaining notes are on the crystal's structure and ground state.", "The gap of a halide in r²SCAN+rVV10 is typically 25 to 35% too narrow, by our tests."], "caution": "Some of these results are doubtful; see the notes after them.", "structure": {"cell": {"a": 8.82, "b": 11.745, "c": 9.09, "beta": 111.57}, "sites": [["Cs", "4e", 0, 0.3488, 0.25], ["Mg", "4a", 0, 0, 0], ["Zn", "4e", 0, 0.6944, 0.25], ["Cl", "4e", 0, 0.0624, 0.25], ["Cl", "8f", 0.1026, 0.196, 0.6027], ["Cl", "8f", 0.1965, 0.4131, 0.933]], "relaxed_in": "r²SCAN+rVV10", "starting_structure": "a calculated one from the Alexandria database"}, "values": {"filled_shells": {"Cs 5p": {"electrons_per_atom": 6.0, "centre_eV": -5.49, "lower_mark_eV": -5.6, "upper_mark_eV": -4.5}, "Zn 3d": {"electrons_per_atom": 10.0, "centre_eV": -4.78, "lower_mark_eV": -4.9, "upper_mark_eV": -3.5}, "Cl 3p": {"electrons_per_atom": 5.7, "centre_eV": -1.18, "lower_mark_eV": -3.3, "upper_mark_eV": -0.2}}, "shares_within_0.3_eV_of_the_valence_band_top_percent": {"Cl 3p": 96, "Zn 3d": 2, "the rest": 2}, "shares_within_0.3_eV_of_the_conduction_band_bottom_percent": {"Cl 3p": 10, "the rest": 90}, "shares_of_the_highest_filled_state_percent": {"Cl 3p": 95, "Zn 3d": 3, "the rest": 2}, "shares_of_the_lowest_empty_state_percent": {"Cl 3p": 7, "the rest": 93}}, "ground_state": {"method": "r²SCAN+rVV10", "program": "our DFT code", "energy_above_hull_meV_per_atom": 46, "magnetic_order": "none"}, "notes_on_the_results": {"notes": ["The highest energy at which Cs 5p holds most of the states is −5.36 eV, and the next band begins 0.35 eV above that.", "The rest of the states lies in shells that aren't named, such as most elements' outer s, or in no orbital, as between the atoms. At the conduction-band bottom it is so large that the named shells are a poor description. Most metals' empty p shells aren't projected on, so their neighbours' counts and shares take in part of that weight."]}, "run_times": {"this_property": ["Our DFT code, r²SCAN+rVV10 single point with density of states (16 atoms, 48 k-points, 567-point k-mesh for the density of states): 61 s on 16 vCPUs (Intel Xeon)."]}}